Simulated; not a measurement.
{"formula": "K2CuBr3", "space_group": "Pnma", "property": "Bader charges", "method": {"name": "r²SCAN+rVV10, with Bader's analysis of the density", "program": "our DFT code", "known_error": "In our tests on over 100 crystals, our DFT code's and VASP's mean charges of an element differed by 0.01 e in the median, and by about 0.3 e at most, in perchlorates, where our DFT code's match a calculation with all the electrons."}, "notes": ["Sites are numbered by element in the order of the structure's list, and are given only where an element's atoms differ by 0.05 e or more.", "A Bader charge is not an oxidation state: in a salt it's usually smaller, and in an alloy it also counts how the atoms share the space.", "Our own script averages the atoms' charges, and gives any maximum of the density on a bond between two like atoms of a non-metal or metalloid to those atoms.", "The remaining notes are on the crystal's structure and ground state.", "r²SCAN binds monovalent Cu in halides too weakly against divalent Cu and the metal, by 0.3 to 0.5 eV for each Cu atom in our tests against measurement. So it makes the real CuCl, CuBr and CuI unstable, and halides with less Cu too stable.", "r²SCAN+rVV10 puts Cu's and Ag's filled d levels too high, so such a compound's gap is typically 1 to 2 eV too narrow, and can close."], "values": {"mean_charges_e": {"K": 0.84, "Cu": 0.49, "Br": -0.72}, "charges_of_unlike_sites_e": {"Br1": -0.74, "Br2": -0.69, "Br3": -0.74}, "mean_basin_volumes_Å3": {"K": 21.0, "Cu": 15.9, "Br": 38.2}}, "structure": {"cell": {"a": 12.457, "b": 4.255, "c": 13.088}, "sites": [["K", "4c", 0.0142, 0.25, 0.1773], ["K", "4c", 0.1772, 0.25, 0.5163], ["Cu", "4c", 0.2554, 0.25, 0.8036], ["Br", "4c", 0.131, 0.25, 0.948], ["Br", "4c", 0.2774, 0.25, 0.2093], ["Br", "4c", 0.4421, 0.25, 0.8624]], "relaxed_in": "r²SCAN+rVV10", "starting_structure": "a calculated one from the Materials Project"}, "ground_state": {"method": "r²SCAN+rVV10", "program": "our DFT code", "energy_above_hull_meV_per_atom": 3, "magnetic_order": "none"}, "run_times": {"this_property": ["Our DFT code, r²SCAN+rVV10 single point with Bader charges (24 atoms, 81 k-points): 19 s on 16 vCPUs (AMD EPYC)."]}}